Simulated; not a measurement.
{"formula": "ZrSnS2", "space_group": "P6_3/mmc", "property": "magnetic ground state among collinear orders", "method": {"name": "r²SCAN", "program": "dft", "known_error": "On metals with no moment on V to Ni or in an f shell in our tests, it told rightly whether a magnet has a net moment or is an antiferromagnet in 4 of 7, gave moments to 7 of 18 that have no magnetic order, and made weak magnets' moments several times too large. Its competing phases and elements may have used any of our builds. Put on one zero, their energies agreed within 0.13 meV per atom in nine of ten, but about one magnetic run in fifty ended in another state."}, "notes": ["The moments are spins alone, and a site's is that within a sphere whose radius is about 0.4 of its atom's shortest bond.", "The values with spin–orbit coupling rest on a further run, with no atom moved and the spins started along c. All the others leave it out.", "The polarisation is averaged over about 0.1 eV.", "r²SCAN can give a metal moments that are too large, or that the real one lacks, and can choose the wrong order."], "caution": "Some of these results are doubtful; see the notes after them.", "values": {"magnetic_order": "ferromagnetic", "kind_of_order_is_decided_in_this_method": false, "net_moment_μB_per_formula_unit": 0.69, "magnetisation_T": 0.085, "site_moments_μB": {"Zr": 0.3}, "spin_polarisation_at_fermi_level_percent": 53, "with_spin_orbit": {"sizes_of_spin_moments_μB": {"Zr": 0.31}, "net_spin_moment_μB_per_formula_unit": 0.77}, "without_it_on_the_same_k_points": {"sizes_of_spin_moments_μB": {"Zr": 0.31}, "net_spin_moment_μB_per_formula_unit": 0.77}, "list_of_orders": [{"order": "parallel spins", "energy_meV_per_magnetic_atom": 0}, {"order": "spins opposed in half of the Zr–Zr pairs at 9.00 Å", "energy_meV_per_magnetic_atom": 2.9}, {"order": "spins opposed in all of the Zr–Zr pairs at 9.00 Å", "energy_meV_per_magnetic_atom": 5.0}, {"order": "no moments", "energy_meV_per_magnetic_atom": 56}]}, "structure": {"cell": {"a": 3.529, "c": 17.553}, "sites": [["Zr", "2c", "1/3", "2/3", 0.25], ["Sn", "2a", 0, 0, 0], ["S", "4e", 0, 0, 0.1597]], "relaxed_in": "r²SCAN", "starting_structure": "a calculated one from the Alexandria database"}, "ground_state": {"method": "r²SCAN", "program": "dft", "energy_above_hull_meV_per_atom": 132}, "notes_on_the_results": {"notes": ["By their coarse meshes of k-points, the list's energies can be several meV off.", "The magnetic order is undecided, since the lowest states are too close to rank with confidence. One of them has opposed spins and no net moment, and the values are for another.", "This is the lowest state found from eight collinear starts. The list's distances and energies, per Zr, are from rougher runs with fewer k-points, on the structure relaxed from parallel spins. With the two compared states relaxed and with the full k-points, the best other state lies 3.0 meV per Zr higher."]}}